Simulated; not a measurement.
{"formula": "Li8CeO6", "space_group": "R-3", "property": "lattice thermal conductivity", "of": {"temperature_K": 600}, "method": {"name": "the phonons' Boltzmann equation with three-phonon, four-phonon and isotope scattering, and wave-like tunnelling between branches, on forces from r²SCAN", "program": "The DFT code, phono3py 4.13 and FourPhonon 1.3, with our own scripts for the force constants", "known_error": "In our tests near 300 K, some in PBEsol, crystals that were too anharmonic for this method or had imaginary modes came out at 0.3 to 4 times the measured value."}, "notes": ["The crystal is taken as perfectly ordered, and any mixing of its elements on one kind of site, as in a solid solution, would usually lower the conductivity, and greatly if their masses differ widely.", "An element's sites are numbered in the order in which the structure lists them.", "Wavevectors q are in the reciprocal axes of the conventional cell.", "The remaining notes are on the crystal's structure and ground state.", "The gap in r²SCAN is typically 20 to 30% too narrow, by our tests."], "caution": "Some of these results are doubtful; see the notes after them.", "values": {"conductivity_W_per_m_K": null}, "structure": {"cell": {"a": 5.584, "c": 16.079}, "sites": [["Li", "6c", 0, 0, 0.3573], ["Li", "18f", 0.0195, 0.3109, 0.2093], ["Ce", "3a", 0, 0, 0], ["O", "18f", 0.0059, 0.3562, 0.7526]], "relaxed_in": "r²SCAN", "starting_structure": "a calculated one from the Materials Project"}, "ground_state": {"method": "r²SCAN", "program": "dft", "energy_above_hull_meV_per_atom": 16, "magnetic_order": "none"}, "notes_on_the_results": {"notes": ["The conductivity isn't settled, since at 600 K the calculated widths of its phonons are on average 17.9% of their frequencies, counting none as over 100%, and we trust this perturbation theory only up to 8%. The fitted force constants give no imaginary phonon.", "The solution itself came to 1.92 W/(m K), as a mean over directions. That and the figures below may be far off, and count as no values. In our tests, crystals that were too anharmonic mostly came out at 0.4 to 0.9 times their measured conductivities, but CuI at 4 times. The force constants were fitted to the forces in 92 randomly displaced supercells, with Born charges found by perturbation theory with r²SCAN.", "By direction, the solution came to 1.88 W/(m K) in the plane of a and b, and 1.98 along c.", "The heat capacity is 3.97 MJ/(m³ K). In displacements as large as classical thermal motion's, the cubic forces are 25% of the harmonic ones. The strongest bonds set that figure, which says little of a loosely held atom. Over all the modes, most of which carry little heat, the phonons' widths are on average 17.9% of their frequencies. Four-phonon collisions make 20% of the scattering of those that carry the heat.", "Half of the heat is carried by phonons below 65 cm⁻¹, and nine tenths below 230, in a spectrum that reaches 736. Half is carried by free paths of over 8.0 nm, in modes that hold 0.32% of the heat capacity. Half is carried by phonons that are faster than 4.0 km/s, and half by those that live longer than 1.6 ps. These medians follow whichever modes still carry the heat, so more scattering can raise them.", "By frequency, in steps of 50 cm⁻¹ from zero, the shares of the heat are 42, 33, 11, 3, 2, 1, 2 and 1%, with 4% above 400. By branch, counted from the lowest at each wavevector, the first 6 carry 23, 43, 18, 1, 1 and 1%, and the other 39 together 12%.", "These are the 8 modes with the largest shares of the heat on this mesh of 441 wavevectors, each with its number of equivalent wavevectors, its frequency, speed and lifetime, and their joint share: branch 2 at q = (1/7, 0, 0), ×6, 45 cm⁻¹, 4.5 km/s, 7.6 ps, 13.7%; branch 2 at q = (1/7, 0, 1/3), ×6, 49 cm⁻¹, 4.6 km/s, 3.5 ps, 5.2%; branch 1 at q = (0, 0, 1/3), ×2, 28 cm⁻¹, 4.0 km/s, 12 ps, 3.8%; branch 2 at q = (0, 0, 1/3), ×2, 28 cm⁻¹, 4.0 km/s, 12 ps, 3.8%; branch 1 at q = (1/7, 0, 1/3), ×6, 48 cm⁻¹, 4.3 km/s, 2.9 ps, 3.8%; branch 3 at q = (0, 1/7, 1/3), ×6, 82 cm⁻¹, 6.3 km/s, 1.3 ps, 3.7%; branch 1 at q = (1/7, 0, 0), ×6, 32 cm⁻¹, 3.2 km/s, 3.7 ps, 3.4%; branch 3 at q = (0, 0, 1/3), ×2, 46 cm⁻¹, 6.6 km/s, 3.7 ps, 3.2%. The modes nearest Γ also stand for the longer waves that the mesh misses, so their shares, and those of the lowest frequencies, depend on the mesh. The four-phonon rates are sampled at random, so the lifetime and share of a mode that is scattered mostly that way can be far off.", "It would be 16% higher without four-phonon scattering, the same with one isotope of each element, and the same by relaxation times, which treat every collision as resisting the flow. Tunnelling between modes gives 54% of it, or 1.0 W/(m K), which is left out of the shares of the heat above. Our own correction for the longest sound waves, which phono3py's mesh samples poorly, gives 9% of the conductivity. In grains of 100 nm, whose walls scatter every phonon, it is 1.80 W/(m K), or 94% as much. That includes 1.0 W/(m K) of tunnelling, which was calculated again with the walls' scattering added to the modes' widths. Of the heat in those grains, tunnelling aside, half is carried below 71 cm⁻¹ and nine tenths below 263, and the lowest three branches carry 82%. With tunnelling, the conductivity within such a grain is 1.78 W/(m K) along a, 1.78 along b and 1.85 along c. Tunnelling isn't calculated again for the mean values without four-phonon scattering and with one isotope of each element, but is held at 1.0 W/(m K).", "By the fitted force constants, the lowest optical mode at Γ is 160 cm⁻¹, with 76% of its kinetic energy on Li (67% on Li1) and 24% on O; and the lowest mode of the waves that double the cell, at q = (0, 1/2, 1), is 93 cm⁻¹, with 61% of its kinetic energy on Ce, 20% on Li (12% on Li1) and 19% on O. A mode can be low because its atoms are heavy, so these shares needn't show which atom is held most loosely.", "At 600 K its phonons are strongly damped. Heat then also shifts their frequencies, which is left out, and can change the value by a third or more.", "A separate calculation of its harmonic spectrum, by frozen waves, found no imaginary mode at its own wavevectors."]}, "run_times": {"this_property": ["Drawing of randomly displaced supercells: 3 s on 4 vCPUs (Intel Xeon).", "r²SCAN single point, 46 runs: from 12 s (60 atoms, 6 k-points) to 19 s (75 atoms, 4 k-points) on 4 vCPUs (AMD EPYC), summing to 11 min.", "r²SCAN single point, 50 runs: from 5 s (75 atoms, 6 k-points) to 12 s (75 atoms, 2×2×2 k-mesh) on 16 vCPUs (AMD EPYC), summing to 6.7 min.", "r²SCAN DFPT permittivity and Born charges with their ground state (15 atoms, 100 k-points): 54 s on 16 vCPUs (AMD EPYC).", "phono3py and FourPhonon, phonon Boltzmann transport with three-phonon scattering and randomly sampled four-phonon processes, after a fit of force constants to given forces (15 atoms, 441 three-phonon q-points): 4.2 min on 16 vCPUs (AMD EPYC).", "Together these used 3.9 vCPU-hours."]}}